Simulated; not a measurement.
{"formula": "Cs", "space_group": "Fm-3m", "property": "relaxed structure and ground state", "method": {"name": "PBE", "program": "dft", "in_general": "The crystal is relaxed with density functional theory in a plane-wave PAW code, using PBE, a GGA functional, with spin. DFT starts from a learned potential's guess (PET-MAD or PET-OMat) where that lies near the starting structure, and from the starting structure too where the guess goes far. A few collinear magnetic orders are tried wherever a moment survives, and the relaxation keeps the starting symmetry unless such an order lowers it. All this is at 0 K, for perfectly ordered crystals, without zero-point energy, spin–orbit coupling, a Hubbard U or long-range dispersion forces."}, "values": {"volume_Å3_per_atom": 117.48, "density_g_per_cm3": 1.88, "formation_energy_eV_per_atom": 0.0, "band_gap_eV": 0.0, "magnetic_order": "none"}, "structure": {"cell": {"a": 7.775}, "sites": [["Cs", "4a", 0, 0, 0]], "relaxed_in": "PBE", "starting_structure": "a calculated one from the Materials Project", "before_relaxation": {"space_group": "Fm-3m", "cell": {"a": 7.897}, "sites": [["Cs", "4a", 0, 0, 0]]}}, "notes_on_the_results": {"notes": ["Relaxed Cs: space group Fm-3m, 1 atom in the primitive cell, 117.48 Å³ per atom, 1.88 g/cm³", "Neighbours: Cs has 12 Cs at 5.50 Å [cuboctahedron].", "Formation energy: 0.000 eV per atom, from bcc Cs (space group Im-3m).", "Magnetism: no moments survive from a start with parallel spins.", "Band gap (PBE): none, so it is a metal. The density of states at the Fermi level, averaged over about 0.1 eV, is 1.31 per eV per atom."]}, "run_times": {"this_calculation": ["PBE single point (1 atom, 5×5×5 k-mesh, spin-polarised): 1 s on 4 vCPUs (AMD EPYC).", "PBE relaxation, 2 runs (1 atom): 2 s (9×9×9 k-mesh, 2 steps) and 4 s (12×12×12 k-mesh, 4 steps) on 4 vCPUs (AMD EPYC).", "PBE single point with band energies (1 atom, 7×7×7 k-mesh, bands at 72 k-points): 1 s on 4 vCPUs (AMD EPYC).", "Together these used 32 vCPU-seconds."]}}